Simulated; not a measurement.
{"formula": "NaAg2SbBr8", "space_group": "P2/m", "property": "plasma frequency and Fermi velocity", "method": {"name": "r²SCAN+rVV10", "program": "The DFT code and BoltzTraP2 26.3.1", "known_error": "In our tests on 28 metals, its plasma frequencies missed the measured ones by 13% in the median and were mostly too high, most of all in the magnets Fe and FeSn, at 1.7 and 2.6 times the measured."}, "notes": ["BoltzTraP2 interpolated the bands from 1266 irreducible k-points. The sums over the Fermi surface are at 300 K, without spin–orbit coupling. The plasma frequency is Drude's, unscreened. All electrons are taken to have one mean free path λ, which isn't calculated. Correlations that make electrons heavier are left out.", "These are the figures of the magnetic order that is given, and can change much with that order.", "The remaining notes are on the crystal's structure and ground state.", "Without a U, r²SCAN+rVV10 can turn an insulating oxide or halide with moments into a metal.", "r²SCAN+rVV10 can give a metal moments that are too large, or that the real one lacks, and can choose the wrong order."], "caution": "The crystal's structure or ground state is in some doubt; see the notes after the results.", "values": {"plasma_frequency_eV": 1.4, "rms_fermi_velocity_1e5_m_per_s": 2.1, "resistivity_times_mean_free_path_1e-16_ohm_m2": 58.4, "lowest_plasma_frequency_eV": 1.19, "highest_plasma_frequency_eV": 1.7, "resistivity_times_mean_free_path_along_best_axis_1e-16_ohm_m2": 44.5, "resistivity_times_mean_free_path_along_worst_axis_1e-16_ohm_m2": 84.3, "spin_polarisation_of_current_percent": -14}, "structure": {"cell": {"a": 6.376, "b": 8.076, "c": 6.756, "beta": 92.45}, "sites": [["Na", "1a", 0, 0, 0], ["Ag", "2l", 0.5, 0.246, 0.5], ["Sb", "1b", 0, 0.5, 0], ["Br", "2m", 0.2634, 0, 0.3504], ["Br", "2n", 0.2607, 0.5, 0.3341], ["Br", "4o", 0.2395, 0.2695, 0.8383]], "relaxed_in": "r²SCAN+rVV10", "starting_structure": "a calculated one from the Alexandria database"}, "ground_state": {"method": "r²SCAN+rVV10", "program": "dft", "energy_above_hull_meV_per_atom": 52, "magnetic_order": "ferromagnetic", "kind_of_order_is_decided_in_this_method": false}, "notes_on_the_results": {"notes": ["The plasma frequency is 1.70 eV at 9° from [101], 1.27 at 12° from [10−1] and 1.19 along b, with a root mean square of 1.40.", "The resistivity times λ is 44.5 × 10⁻¹⁶ Ω m² at 8° from [101], 58.7 along b and 84.3 at 11° from [10−1], with a harmonic mean of 58.4.", "The mean plasma frequency is 0.92 eV for the majority spin and 1.06 eV for the minority spin, which add in squares. In these sums the two spins have 0.15 and 0.34 states per eV and atom, with root-mean-square velocities of 2.49 and 1.91 × 10⁵ m/s. With one relaxation time, the current's spin polarisation is 14%, in favour of the minority spin.", "The remaining notes are on the crystal's structure and ground state.", "The magnetic order is undecided, since a rougher run with opposed spins, which are slight within the atomic spheres, ended near or below parallel spins and wasn't followed up."]}, "run_times": {"this_property": ["r²SCAN+rVV10 single point with band energies, 9 runs (12 atoms, 240 k-points, spin-polarised): from 22 s (bands at 184 k-points) to 1.9 min (bands at 460 k-points) on 16 vCPUs, summing to 8.9 min.", "BoltzTraP2, band interpolation and Boltzmann transport, 4 runs (12 atoms, 7 bands): from 3 s (65 irreducible k-points) to 6 s (1,266 irreducible k-points) on 4 vCPUs, summing to 15 s.", "Together these used 2.4 vCPU-hours."]}}